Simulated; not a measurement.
{"formula": "Hf4AlC2S", "space_group": "P-6m2", "property": "electric field gradients and quadrupole couplings", "method": {"name": "r²SCAN", "program": "dft", "known_error": "In our tests on 74 crystals, 83 quadrupole couplings of various elements lay typically 10% from the measured ones, and within 25% four times in five, though small ones can be far off."}, "notes": ["The gradients are for atoms at rest. Vzz is the tensor's principal value of largest size. A coupling is the size of eQVzz/h, for the isotope's tabulated quadrupole moment Q (Stone, IAEA, INDC(NDS)-0833, 2021). A site's number counts its element's sites in the structure's order.", "Spin–orbit coupling is left out, which can move the gradients at and beside Hf. In our tests it moved some heavy elements' by next to nothing, and Bi's in Bi₂Se₃ by over half."], "caution": "Some of these results are doubtful; see the notes after them.", "structure": {"cell": {"a": 3.323, "c": 13.15}, "sites": [["Hf", "2g", 0, 0, 0.3616], ["Hf", "2h", "1/3", "2/3", 0.1753], ["Al", "1a", 0, 0, 0], ["C", "2i", "2/3", "1/3", 0.2697], ["S", "1d", "1/3", "2/3", 0.5]], "relaxed_in": "r²SCAN", "starting_structure": "a calculated one from the Open Quantum Materials Database"}, "values": {"sites": {"Hf1": {"Vzz_1e21_V_per_m2": 3.34, "asymmetry": 0.0, "isotope": "177Hf", "quadrupole_coupling_size_MHz": 272, "highest_NQR_line_MHz": 58.3}, "Hf2": {"Vzz_1e21_V_per_m2": 8.3, "asymmetry": 0.0, "isotope": "177Hf", "quadrupole_coupling_size_MHz": 676, "highest_NQR_line_MHz": 145}, "Al": {"Vzz_1e21_V_per_m2": -5.22, "asymmetry": 0.0, "Vzz_axis": "along c", "isotope": "27Al", "quadrupole_coupling_size_MHz": 18.5, "highest_NQR_line_MHz": 5.55}, "C": {"Vzz_1e21_V_per_m2": 0.35, "asymmetry": 0.0}, "S": {"Vzz_1e21_V_per_m2": 3.71, "asymmetry": 0.0, "isotope": "33S", "quadrupole_coupling_size_MHz": 6.23, "highest_NQR_line_MHz": 3.11}}}, "ground_state": {"method": "r²SCAN", "program": "dft", "energy_above_hull_meV_per_atom": 11, "magnetic_order": "none"}, "notes_on_the_results": {"notes": ["By Löwdin's projections, Al's p orbital along the axis of Vzz holds 1.04 electrons, and the two across it 0.64 each on average. These counts move charge from anions to cations, so they compare only between sites with like neighbours, and to about 0.03 electron. In our tests such counts followed large changes of a gradient, but not always those of about 10%.", "At Hf1, Hf2, C and S, a coarser mesh of k-points may change the gradient by up to a quarter, or by 0.04 × 10²¹ V/m² where it is small."]}, "run_times": {"this_property": ["r²SCAN single point with electric field gradients (8 atoms, 4,375 k-points): 24 s on 16 vCPUs (AMD EPYC).", "r²SCAN single point with electric field gradients (8 atoms, 1,805 k-points): 43 s on 4 vCPUs (AMD EPYC).", "r²SCAN single point (8 atoms, 900 k-points): 40 s on 4 vCPUs (AMD EPYC).", "Together these used 12 vCPU-minutes."]}}